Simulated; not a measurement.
{"formula": "Ni5PdPt6", "space_group": "Immm", "property": "orbital make-up of the electronic states", "method": {"name": "r²SCAN, with Löwdin's projections of the states", "program": "our DFT code", "known_error": "In our tests on 61 crystals, our DFT code and VASP agreed within 0.05 eV on a centre and 1 point on a share nine times in ten, but another choice of orbitals often changes a share by 10 to 60% of itself, and typically moves a centre by 0.1 eV, or by 0.3 for an early metal's d and 0.7 for a metal's p."}, "notes": ["Our DFT code projects the states on free atoms' orbitals, made orthogonal by Löwdin's method, and our own script averages over energy, so counts and shares are approximate.", "A shell's centre is the mean energy of the middle 80% of its filled states, over all its element's atoms, and its marks are the means around their 10% and 90% points. Its count includes its share of the bonds, so a formally empty shell has one too.", "Energies are from the Fermi level, and states are counted down to −12 eV. A shell may have gaps between its marks, so its centre is a mean and needn't be a level. Weight in a distant band can pull a mark far out, and the centre too.", "Densities of states are of both spins, and are converged to about 5%, except beside narrow peaks and in dips. Those at the Fermi level are averaged over about 0.1 eV, so beside a steep edge they take in its tail.", "The rest of the states lies in shells that aren't named, such as most elements' outer s, or in no orbital, as between the atoms. Most metals' empty p shells aren't projected on, so their neighbours' counts and shares take in part of that weight.", "These states are calculated without spin–orbit coupling, which would split Pt 5d.", "The remaining notes are on the crystal's structure and ground state.", "r²SCAN can give a metal moments that are too large, or that the real one lacks, and can choose the wrong order."], "values": {"filled_shells": {"Ni 3d": {"electrons_per_atom": 8.7, "centre_eV": -2.07, "lower_mark_eV": -4.4, "upper_mark_eV": -0.6}, "Pd 4d": {"electrons_per_atom": 9.3, "centre_eV": -3.1, "lower_mark_eV": -5.6, "upper_mark_eV": -0.8}, "Pt 5d": {"electrons_per_atom": 9.0, "centre_eV": -3.61, "lower_mark_eV": -5.9, "upper_mark_eV": -0.9}}, "states_at_the_fermi_level_per_eV_per_atom": 0.97, "mean_states_per_eV_per_atom_in_ranges_from_the_fermi_level": {"−1.5 to 0 eV": 1.62, "−0.3 to 0 eV": 1.06, "0 to 0.3 eV": 0.9, "0 to 1.5 eV": 0.61}, "shares_at_the_fermi_level_percent": {"Ni 3d": 54, "Pt 5d": 30, "Pd 4d": 7, "the rest": 9}, "states_at_the_fermi_level_per_eV_per_atom_of_its_element": {"Ni 3d": 1.26, "Pd 4d": 0.82, "Pt 5d": 0.57}}, "structure": {"cell": {"a": 3.844, "b": 7.316, "c": 11.501}, "sites": [["Ni", "2a", 0, 0, 0], ["Ni", "4i", 0, 0, 0.3362], ["Ni", "4j", 0.5, 0, 0.1731], ["Pd", "2d", 0.5, 0, 0.5], ["Pt", "4h", 0, 0.2661, 0.5], ["Pt", "8l", 0, 0.2406, 0.1686]], "relaxed_in": "r²SCAN", "starting_structure": "a calculated one from the Alexandria database"}, "ground_state": {"method": "r²SCAN", "program": "our DFT code", "energy_above_hull_meV_per_atom": 17, "magnetic_order": "ferromagnetic"}, "notes_on_the_results": {"notes": ["Within 1.5 eV of the Fermi level the density of states, per eV and atom and averaged over about 0.1 eV, is highest (2.04) at −1.30 eV. Within 1.5 eV of the Fermi level it is lowest (0.23) at the upper end of that range."]}, "run_times": {"this_property": ["Our DFT code, r²SCAN single point with density of states (12 atoms, 10×10×10 k-mesh, 19×19×19 k-mesh for the density of states, spin-polarised): 13 min on 16 vCPUs (Intel Xeon)."]}}